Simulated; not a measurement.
{"formula": "MgCuAg", "space_group": "P4/nmm", "property": "plasma frequency and Fermi velocity", "method": {"name": "r²SCAN", "program": "The DFT code and BoltzTraP2 26.3.1", "known_error": "In our tests on 28 metals, its plasma frequencies missed the measured ones by 13% in the median and were mostly too high, most of all in the magnets Fe and FeSn, at 1.7 and 2.6 times the measured."}, "notes": ["BoltzTraP2 interpolated the bands from 510 irreducible k-points. The sums over the Fermi surface are at 300 K, without spin–orbit coupling. The plasma frequency is Drude's, unscreened. All electrons are taken to have one mean free path λ, which isn't calculated. Correlations that make electrons heavier are left out."], "structure": {"origin_choice": 2, "cell": {"a": 3.096, "c": 9.893}, "sites": [["Mg", "2c", 0.25, 0.25, 0.2209], ["Cu", "2c", 0.25, 0.25, 0.9413], ["Ag", "2c", 0.25, 0.25, 0.5946]], "relaxed_in": "r²SCAN", "starting_structure": "a calculated one from the Alexandria database"}, "values": {"plasma_frequency_eV": 7.8, "rms_fermi_velocity_1e5_m_per_s": 11.4, "resistivity_times_mean_free_path_1e-16_ohm_m2": 9.62, "lowest_plasma_frequency_eV": 7.78, "highest_plasma_frequency_eV": 7.81, "resistivity_times_mean_free_path_along_best_axis_1e-16_ohm_m2": 9.16, "resistivity_times_mean_free_path_along_worst_axis_1e-16_ohm_m2": 10.7}, "ground_state": {"method": "r²SCAN", "program": "dft", "energy_above_hull_meV_per_atom": 66, "magnetic_order": "none"}, "notes_on_the_results": {"notes": ["The plasma frequency is 7.81 eV in the ab plane and 7.78 along c, with a root mean square of 7.80. On their own k-mesh, these sums have 0.28 states per eV and atom at the Fermi level.", "The resistivity times λ is 9.16 × 10⁻¹⁶ Ω m² in the ab plane and 10.7 along c, with a harmonic mean of 9.62."]}, "run_times": {"this_property": ["r²SCAN single point with band energies, 4 runs (6 atoms, 486 k-points): from 10 s (bands at 84 k-points) to 16 s (bands at 320 k-points) on 4 vCPUs (AMD EPYC), summing to 52 s.", "r²SCAN single point with band energies (6 atoms, 486 k-points, bands at 510 k-points): 8 s on 16 vCPUs (AMD EPYC).", "BoltzTraP2, band interpolation and Boltzmann transport, 3 runs (6 atoms, 5 bands): from 10 s (84 irreducible k-points) to 12 s (510 irreducible k-points) on 4 vCPUs (Intel Xeon), summing to 34 s.", "Together these used 7.9 vCPU-minutes."]}}